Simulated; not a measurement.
{"formula": "C16H12N4O22Rb2U", "space_group": "P-1", "property": "Bader charges", "method": {"name": "r²SCAN+U (U = 1 eV on uranium), with Bader's analysis of the density", "program": "our DFT code", "known_error": "In our tests on over 100 crystals, our DFT code's and VASP's mean charges of an element differed by 0.01 e in the median, and by about 0.3 e at most, in perchlorates, where our DFT code's match a calculation with all the electrons."}, "notes": ["Sites are numbered by element in the order of the structure's list, and are given only where an element's atoms differ by 0.05 e or more.", "A Bader charge is not an oxidation state: in a salt it's usually smaller, and in an alloy it also counts how the atoms share the space.", "Our own script averages the atoms' charges, and gives any maximum of the density on a bond between two like atoms of a non-metal or metalloid to those atoms.", "The values leave out spin–orbit coupling.", "The remaining notes are on the crystal's structure and ground state.", "In our tests on UO₂, CeO₂ and CeF₃, the gap in r²SCAN+U was about 1 to 3 eV too narrow (against the measured gaps in Chen and Kaltsoyannis, J. Phys. Chem. C 126, 11426, 2022; Lukens et al., Chemical Science, 2023; and Itoh et al., Journal of Luminescence, 2009).", "With spin–orbit coupling a gap in r²SCAN+U is usually too narrow, so it needn't be nearer the real one than the gap without."], "structure": {"cell": {"a": 8.191, "b": 8.743, "c": 10.411, "alpha": 109.5, "beta": 108.27, "gamma": 88.86}, "sites": [["Rb", "2i", 0.0595, 0.2681, 0.4896], ["U", "1a", 0, 0, 0], ["C", "2i", 0.1603, 0.6546, 0.8261], ["C", "2i", 0.1796, 0.9088, 0.3075], ["C", "2i", 0.1875, 0.6243, 0.9649], ["C", "2i", 0.2072, 0.754, 0.2013], ["C", "2i", 0.2509, 0.4871, 0.9971], ["C", "2i", 0.265, 0.3323, 0.8825], ["C", "2i", 0.2759, 0.6188, 0.2334], ["C", "2i", 0.3227, 0.6113, 0.3828], ["O", "2i", 0.0876, 0.7823, 0.8204], ["O", "2i", 0.1235, 0.0166, 0.2527], ["O", "2i", 0.1398, 0.265, 0.778], ["O", "2i", 0.1902, 0.1179, 0.0296], ["O", "2i", 0.217, 0.5631, 0.733], ["O", "2i", 0.211, 0.9209, 0.4354], ["O", "2i", 0.2196, 0.5474, 0.4164], ["O", "2i", 0.4186, 0.2814, 0.9102], ["O", "2i", 0.4522, 0.0302, 0.714], ["O", "2i", 0.4804, 0.6729, 0.4641], ["O", "2i", 0.4924, 0.7166, 0.7225], ["N", "2i", 0.1638, 0.7533, 0.0673], ["N", "2i", 0.2953, 0.4861, 0.1315], ["H", "2i", 0.37, 0.0006, 0.6168], ["H", "2i", 0.4134, 0.3093, 0.2053], ["H", "2i", 0.4209, 0.1744, 0.829], ["H", "2i", 0.3879, 0.6568, 0.7164], ["H", "2i", 0.471, 0.9283, 0.7336], ["H", "2i", 0.4967, 0.678, 0.5668]], "relaxed_in": "r²SCAN+U (U = 1 eV on uranium)", "starting_structure": "a measured one from the Crystallography Open Database"}, "values": {"mean_charges_e": {"Rb": 0.92, "U": 3.1, "C": 1.2, "O": -1.22, "N": -1.28, "H": 0.65}, "charges_of_unlike_sites_e": {"C1": 1.8, "C2": 1.82, "C3": 0.58, "C4": 0.61, "C5": 0.6, "C6": 1.78, "C7": 0.6, "C8": 1.77, "O1": -1.25, "O2": -1.25, "O3": -1.23, "O4": -0.91, "O5": -1.27, "O6": -1.27, "O7": -1.24, "O8": -1.23, "O9": -1.25, "O10": -1.22, "O11": -1.25, "N1": -1.31, "N2": -1.24}, "mean_basin_volumes_Å3": {"Rb": 27.2, "U": 14.9, "C": 6.2, "O": 17.6, "N": 14.2, "H": 1.7}}, "ground_state": {"method": "r²SCAN+U", "program": "our DFT code", "energy_above_hull_meV_per_atom": 136, "magnetic_order": "none"}, "notes_on_the_results": {"notes": ["The basins leave out 5% of the cell, where the density is under 0.001 electrons per bohr³."]}, "run_times": {"this_property": ["Our DFT code, r²SCAN+U single point with Bader charges (57 atoms, 72 k-points): 2.3 min on 16 vCPUs (Intel Xeon)."]}}